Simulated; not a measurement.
{"fragment": "Rh(Me-amd)(CO)2", "formula": "RhC6H9N2O2", "covered_by": "H*, 16 in the cell, or 10.2 a nm²", "abbreviations": {"Me-amd": "N,N'-dimethylacetamidinate, C4H9N2"}, "face": "Rh(111)", "about": "Part of a network of reactions for the thermal atomic layer deposition of Rh on itself. The slab was cut from the crystal at rev-vdW-DF2's lattice (a = 3.811 Å), and is 6.6 Å thick, with its lowest 50% of atoms held. In rev-vdW-DF2's tests of this slab with Cl, CO and an adatom, a finer k-mesh than the energies' moved an energy of adsorption by up to 0.01 eV (0.6%), a wider cell (where the site was the same) by 0.04 eV (2.1%), and more held layers by 0.06 eV (3.0%), where the percentages are of those energies' mean size. The clean slab has no moment in rev-vdW-DF2, but r²SCAN+rVV10 has a magnetic state that is 3 meV an atom lower, which isn't used.", "method": "Plane-wave PAW DFT in our DFT code. rev-vdW-DF2 made the structures and vibrations, from starts that learned potentials proposed, and r²SCAN+rVV10, optB88-vdW and RPBE are single points on those structures. optB88-vdW is close kin to rev-vdW-DF2, so their agreement shows little. RPBE has no dispersion, so it binds large fragments too weakly, to the slab and to each other. A star marks what is adsorbed. Energies are electronic, with no zero-point energy unless they say so. PET-MAD ran with D3 dispersion. The slab is Rh100, with its lowest 50 atoms held, in a cell of 1.57 nm² by 25 Å, with a dipole correction. Its k-mesh is 2×2 shifted for structures and 3×3 for energies, which are extrapolated from a Gaussian smearing of 0.2 eV. Each energy had a search for lower electronic states. rev-vdW-DF2's also tested for a magnet, and the other methods have spin only where it found one. In a bond or a structure the slab's atoms are marked (s) and the layer's (l), and z is from the slab's highest atom under the layer alone. Atoms count as bonded within 1.22 times the sum of their covalent radii plus 0.1 Å, and hollows of different stacking aren't told apart. Wavenumbers are with the slab held still, so by the reduced mass the stretch of a bond to one of its atoms is too low, by up to about half where that atom is much the lighter. The layer is held still too, so the stretch of a heavy atom's bond to one of its light atoms can be several times too low. The layer's copies are spectators, and whatever the equation names is added to them. Every structure has that same count, which stay whole on the slab but are arranged anew, and its energy is taken against the layer alone, as its own search arranged it, which needn't be the lowest way. What is added can squeeze the spectators into the rest of a small cell, which can cost more than on a wide face at this coverage. Only a metal atom that is added, bare or in a complex, may bond to spectators, and not if one of its ligands is their like. Any other bond to one counts as another species, and so as another step. Whether such a layer would form, or last at a process's temperature, isn't tested here.", "the_layer_alone_in_rev-vdW-DF2": {"copies_by_their_bonds": {"H to 3 Rh": 16}}, "known_errors": ["Against 9 binding energies of H, O and small molecules on Ru, Rh and Ir, derived from measurements, the mean absolute error was 0.33 eV (29% of the mean size) in rev-vdW-DF2, 0.49 (43%) in r²SCAN+rVV10, 0.33 (29%) in optB88-vdW and 0.29 (25%) in RPBE. In rev-vdW-DF2, all of them were too strong. RPBE's error is mostly that of NH₃ and two alkanes, which it binds too weakly or not at all. In rev-vdW-DF2, 7 differences between them of over 0.2 eV (0.61 on average) were 25% off, and 100% had the right sign. So rev-vdW-DF2 missed our pass mark (0.2 eV and 25%, with differences under 50% off and 85% right in sign). Trends between faces are barely tested. No measured case had a halogen, a precursor or a large ligand, or was on Mo or a compound.", "In all 26 whole reactions that were checked against tabulated enthalpies (of metal halides, carbonyls and RuO₄), all four methods put the way from the gaseous precursor to the film too far uphill, by a mean 1.6 to 1.9 eV a molecule (47% to 57% of the mean size). Their spread doesn't show this error, and how it's shared among the steps is unknown.", "That check is of clean faces. Among spectators only two values were checked, water's binding among O on Ru and CO's barrier to burning among O on Rh (with 0.44 of a layer, against the measured 0.5), and the mean absolute error was 0.18 eV (20% of the mean size) in rev-vdW-DF2, 0.33 (37%) in r²SCAN+rVV10, 0.18 (21%) in optB88-vdW and 0.27 (30%) in RPBE. These are too few for a pass.", "A lower arrangement may exist. A fragment that is no step's reactant has seldom had such a start.", "Of 161 random states and tops on covered faces, a search twice as long from another seed found one lower by over 0.1 eV for 29 (18%), by 1.12 eV at most, and only a higher one for 25. It found one for 1 of the 2 that had none.", "In 14 random cases with no spin in the narrower cells, VASP's r²SCAN+rVV10 gave the saddles' heights over their two ends within 0.008 eV of this program's on average (1.0% of their mean size), and 0.04 eV at worst."], "search": "The learned potential PET-MAD relaxed 56 starts, and then 48 changes to the lowest. The starts brought the free molecule down onto the layer or into a hole in it, or took its poses from the clean face, so a lower form may lie behind a barrier. Another learned potential relaxed the lowest again. DFT relaxed 5 of the proposed structures.", "reaction": "Rh(Me-amd)(CO)2(g) → Rh(Me-amd)(CO)2*", "its_energy_eV": {"covered": {"rev-vdW-DF2": -3.26, "r²SCAN+rVV10": -3.94, "optB88-vdW": -3.22, "RPBE": -0.61, "range": "3.33 eV, 121% of their mean size (0.72 eV without RPBE)", "signs": "agree"}, "clean": {"rev-vdW-DF2": -3.56, "r²SCAN+rVV10": -4.22, "optB88-vdW": -3.51, "RPBE": -0.97}}, "rise_from_the_clean_face_eV": {"r²SCAN+rVV10": 0.28, "optB88-vdW": 0.29, "RPBE": 0.36, "signs": "agree"}, "entrance": "PET-MAD pressed the molecule through the layer onto the slab and lifted it off in several ways, and DFT relaxed only the highest point of the lowest one or two, with the height of its centre held and springs that keep its bonds from stretching far, which can raise it. A point whose layer then moved by over 0.8 Å is passed over, so the easiest way in may be lower. It lay 2.2 Å from the slab, and at -0.90 eV against the free molecule in rev-vdW-DF2. So no clear barrier over the gas was seen, but the potential may hide one further in.", "in_rev-vdW-DF2": {"bonded": "Rh to 3 Rh; N to 1 Rh; C to 3 Rh; C to 1 Rh", "bonded_on_the_clean_face": "Rh to 3 Rh; N to 1 Rh; C to 3 Rh; C to 1 Rh", "bonds_to_the_slab_Å": {"Rh1–Rh(s)": [2.62, 2.73, 2.94], "N12–Rh(s)": [2.17], "C17–Rh(s)": [1.99, 2.02, 2.11], "C19–Rh(s)": [1.95]}, "own_bonds_Å": {"Rh1–N6": 2.08, "C2–N6": 1.45, "Rh1–C7": 2.53, "N6–C7": 1.3, "C7–C8": 1.49, "Rh1–N12": 2.04, "C7–N12": 1.42, "N12–C13": 1.47, "Rh1–O18": 2.13, "C17–O18": 1.24, "Rh1–C19": 2.02, "C19–O20": 1.18}, "bader_charge_e": -0.22, "bader_charges_e": {"Rh1": 0.67, "C2": 0.35, "N6": -1.13, "C7": 0.95, "C8": 0.01, "N12": -0.94, "C13": 0.3, "C17": 0.57, "O18": -1.07, "C19": 0.82, "O20": -1.09}, "work_function_eV": {"the_layer_alone": 5.46, "with_it": 4.52}, "wavenumbers_cm-1": "49 59 70 83 96 105 106 132 154 168 195 207 230 237 241 274 307 308 346 368 384 400 402 440 453 458 538 567 598 769 914 989 1018 1073 1080 1099 1129 1137 1245 1345 1380 1382 1400 1405 1415 1418 1424 1439 1453 1594 1794 2891 2926 2932 2961 2975 2986 2997 3028 3041", "to_the_nearest_spectators_Å": ["H11–H(l) 2.38", "H16–H(l) 2.62", "H14–H(l) 2.65"], "structure_Å": "Rh1 0.00 0.00 2.30; C2 -2.32 1.92 3.69; H3 -3.37 2.08 3.43; H4 -1.74 2.79 3.36; H5 -2.23 1.82 4.79; N6 -1.79 0.73 3.04; C7 -2.43 -0.39 2.88; C8 -3.77 -0.75 3.41; H9 -3.72 -0.93 4.50; H10 -4.48 0.08 3.24; H11 -4.17 -1.64 2.91; N12 -1.57 -1.30 2.21; C13 -1.49 -2.62 2.85; H14 -2.43 -3.19 2.71; H15 -1.29 -2.52 3.93; H16 -0.68 -3.20 2.39; C17 1.31 1.99 1.29; O18 1.22 1.74 2.50; C19 1.53 -1.31 2.11; O20 2.13 -1.84 2.97; Rh(s) -1.49 -1.18 0.05; Rh(s) 1.26 -1.17 0.18; Rh(s) -0.11 1.18 -0.04; Rh(s) 2.61 1.19 -0.03; Rh(s) 1.26 3.51 0.02; H(l) -5.47 -1.91 0.94; H(l) 1.24 -4.24 0.94; H(l) -4.11 -4.24 0.95"}, "notes_on_the_results": {"doubts": ["Rh(Me-amd)(CO)2* has a ligand that touches its Rh only by another atom than the usual C, which is 2.59 Å away.", "Rh(Me-amd)(CO)2* on the clean face has a ligand that touches its Rh only by another atom than the usual C, which is 2.60 Å away."]}, "run_times": ["a search for a fragment's layers with the learned potential PET-MAD (137 atoms): 1,607 s on 16 vCPUs (AMD EPYC).", "anneals by molecular dynamics, and relaxations with a learned potential, and not DFT (116 atoms): 69 s on one shared H100.", "relaxations with a learned potential, and not DFT, 2 runs (116 to 136 atoms): 1 to 2 s each on one shared H100.", "rev-vdW-DF2 relaxation of a slab in our DFT code, 9 runs (116 to 136 atoms): 57 to 1,521 s each on 16 vCPUs (AMD EPYC, Intel Xeon).", "rev-vdW-DF2 single point on a slab in our DFT code, with a search for lower electronic states, 5 runs (116 to 136 atoms): 55 to 1,321 s each on 16 vCPUs (AMD EPYC, Intel Xeon).", "a search for a fragment's poses with the learned potential PET-MAD (120 atoms): 2,304 s on 16 vCPUs (AMD EPYC).", "a search for a fragment's poses among spectators with the learned potential PET-MAD (136 atoms): 1,245 s on 16 vCPUs (AMD EPYC).", "r²SCAN+rVV10 single point on a slab in our DFT code, with a search for lower electronic states, 3 runs (116 to 136 atoms): 367 to 1,250 s each on 16 vCPUs (AMD EPYC, Intel Xeon).", "optB88-vdW single point on a slab in our DFT code, with a search for lower electronic states, 3 runs (116 to 136 atoms): 78 to 143 s each on 16 vCPUs (AMD EPYC).", "RPBE single point on a slab in our DFT code, with a search for lower electronic states, 3 runs (116 to 136 atoms): 70 to 104 s each on 16 vCPUs (AMD EPYC).", "rev-vdW-DF2 force constants of an adsorbate by finite differences in our DFT code, 4 runs (136 atoms): 1,057 to 3,997 s each on 16 vCPUs (AMD EPYC, Intel Xeon).", "rev-vdW-DF2 relaxation with a molecule's height held in our DFT code, with the learned potential PET-MAD choosing the steps (136 atoms): 708 s on 16 vCPUs (Intel Xeon)."]}